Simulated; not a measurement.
{"fragment": "H", "formula": "H", "covered_by": "NH*, 8 in the cell, or 7.8 a nm²", "face": "Ir(111)", "about": "Part of a network of reactions for the thermal atomic layer deposition of Ir on itself. The slab was cut from the crystal at rev-vdW-DF2's lattice (a = 3.859 Å), and is 11.1 Å thick, with its lowest 67% of atoms held. In rev-vdW-DF2's tests of this slab with Cl, CO and an adatom, a finer k-mesh than the energies' moved an energy of adsorption by up to 0.02 eV (1.0%), a wider cell (where the site was the same) by 0.05 eV (2.3%), and more held layers by 0.06 eV (2.9%), where the percentages are of those energies' mean size.", "method": "Plane-wave PAW DFT in our DFT code. rev-vdW-DF2 made the structures and vibrations, from starts that learned potentials proposed, and r²SCAN+rVV10, optB88-vdW and RPBE are single points on those structures. optB88-vdW is close kin to rev-vdW-DF2, so their agreement shows little. RPBE has no dispersion, so it binds large fragments too weakly, to the slab and to each other. A star marks what is adsorbed. Energies are electronic, with no zero-point energy unless they say so. PET-MAD ran with D3 dispersion. The slab is Ir96, with its lowest 64 atoms held, in a cell of 1.03 nm² by 27.5 Å, with a dipole correction. Its k-mesh is 2×2 shifted for structures and 3×3 shifted for energies, which are extrapolated from a Gaussian smearing of 0.2 eV. Each energy had a search for lower electronic states. rev-vdW-DF2's also tested for a magnet, and the other methods have spin only where it found one. In a bond or a structure the slab's atoms are marked (s) and the layer's (l), and z is from the slab's highest atom under the layer alone. Atoms count as bonded within 1.22 times the sum of their covalent radii plus 0.1 Å, and hollows of different stacking aren't told apart. Wavenumbers are with the slab held still, so by the reduced mass the stretch of a bond to one of its atoms is too low, by up to about half where that atom is much the lighter. The layer is held still too, so the stretch of a heavy atom's bond to one of its light atoms can be several times too low. The layer's copies are spectators, and whatever the equation names is added to them. Every structure has that same count, which stay whole on the slab but are arranged anew, and its energy is taken against the layer alone, as its own search arranged it, which needn't be the lowest way. What is added can squeeze the spectators into the rest of a small cell, which can cost more than on a wide face at this coverage. Only a metal atom that is added, bare or in a complex, may bond to spectators, and not if one of its ligands is their like. Any other bond to one counts as another species, and so as another step. Whether such a layer would form, or last at a process's temperature, isn't tested here.", "the_layer_alone_in_rev-vdW-DF2": {"copies_by_their_bonds": {"N to 3 Ir": 8}}, "known_errors": ["Against 9 binding energies of H, O and small molecules on Ru, Rh and Ir, derived from measurements, the mean absolute error was 0.33 eV (29% of the mean size) in rev-vdW-DF2, 0.49 (43%) in r²SCAN+rVV10, 0.33 (29%) in optB88-vdW and 0.29 (25%) in RPBE. In rev-vdW-DF2, all of them were too strong. RPBE's error is mostly that of NH₃ and two alkanes, which it binds too weakly or not at all. In rev-vdW-DF2, 7 differences between them of over 0.2 eV (0.61 on average) were 25% off, and 100% had the right sign. So rev-vdW-DF2 missed our pass mark (0.2 eV and 25%, with differences under 50% off and 85% right in sign). Trends between faces are barely tested. No measured case had a halogen, a precursor or a large ligand, or was on Mo or a compound.", "That check is of clean faces. Among spectators only two values were checked, water's binding among O on Ru and CO's barrier to burning among O on Rh (with 0.44 of a layer, against the measured 0.5), and the mean absolute error was 0.18 eV (20% of the mean size) in rev-vdW-DF2, 0.33 (37%) in r²SCAN+rVV10, 0.18 (21%) in optB88-vdW and 0.27 (30%) in RPBE. These are too few for a pass.", "A lower arrangement may exist. A fragment that is no step's reactant has seldom had such a start.", "Of 161 random states and tops on covered faces, a search twice as long from another seed found one lower by over 0.1 eV for 29 (18%), by 1.12 eV at most, and only a higher one for 25. It found one for 1 of the 2 that had none.", "In 14 random cases with no spin in the narrower cells, VASP's r²SCAN+rVV10 gave the saddles' heights over their two ends within 0.008 eV of this program's on average (1.0% of their mean size), and 0.04 eV at worst."], "search": "The learned potential PET-MAD relaxed 56 starts, and then 32 changes to the lowest. Another learned potential relaxed the lowest again. DFT relaxed 5 of the proposed structures.", "reaction": "0.5 H2(g) → H*", "its_energy_eV": {"covered": {"rev-vdW-DF2": -0.5, "r²SCAN+rVV10": -0.71, "optB88-vdW": -0.47, "RPBE": -0.19, "range": "0.52 eV, 111% of their mean size (0.24 eV without RPBE)", "signs": "agree"}, "clean": {"rev-vdW-DF2": -0.5, "r²SCAN+rVV10": -0.62, "optB88-vdW": -0.47, "RPBE": -0.37}}, "rise_from_the_clean_face_eV": {"rev-vdW-DF2": 0.0, "r²SCAN+rVV10": -0.09, "optB88-vdW": 0.0, "RPBE": 0.18, "range": "0.27 eV, of values near zero (0.09 eV without RPBE)", "signs": "differ, but only by RPBE's"}, "in_rev-vdW-DF2": {"bonded": "H to 1 Ir", "bonded_on_the_clean_face": "H to 1 Ir", "bonds_to_the_slab_Å": {"H1–Ir(s)": [1.61]}, "bader_charge_e": -0.13, "work_function_eV": {"the_layer_alone": 2.9, "with_it": 3.01}, "wavenumbers_cm-1": "522 541 2046", "to_the_nearest_spectators_Å": ["H1–N(l) 3.06", "H1–N(l) 3.10", "H1–N(l) 3.21"], "structure_Å": "H1 0.00 0.00 1.47; Ir(s) 0.02 0.00 -0.14; N(l) -2.64 1.51 1.15; N(l) 0.08 -3.08 1.12; N(l) 2.78 1.58 1.12"}, "run_times": ["a search for a fragment's layers with the learned potential PET-MAD (136 atoms): 1,955 s on 16 vCPUs (AMD EPYC).", "anneals by molecular dynamics, and relaxations with a learned potential, and not DFT (112 atoms): 103 s on one shared H100.", "relaxations with a learned potential, and not DFT, 2 runs (112 to 113 atoms): 1 s each on one shared H100.", "rev-vdW-DF2 relaxation of a slab in our DFT code, 9 runs (112 to 113 atoms): 80 to 790 s each on 16 vCPUs (AMD EPYC, Intel Xeon).", "rev-vdW-DF2 single point on a slab in our DFT code, with a search for lower electronic states, 3 runs (112 to 113 atoms): 135 to 480 s each on 16 vCPUs (AMD EPYC, Intel Xeon).", "a search for a fragment's poses with the learned potential PET-MAD (97 atoms): 74 s on 16 vCPUs (Intel Xeon).", "a search for a fragment's poses among spectators with the learned potential PET-MAD (113 atoms): 307 s on 16 vCPUs (Intel Xeon).", "r²SCAN+rVV10 single point on a slab in our DFT code, with a search for lower electronic states, 2 runs (112 to 113 atoms): 229 to 674 s each on 16 vCPUs (AMD EPYC).", "optB88-vdW single point on a slab in our DFT code, with a search for lower electronic states, 2 runs (112 to 113 atoms): 57 to 150 s each on 16 vCPUs (AMD EPYC, Intel Xeon).", "RPBE single point on a slab in our DFT code, with a search for lower electronic states, 2 runs (112 to 113 atoms): 57 to 77 s each on 16 vCPUs (AMD EPYC, Intel Xeon).", "rev-vdW-DF2 force constants of an adsorbate by finite differences in our DFT code (113 atoms): 253 s on 16 vCPUs (Intel Xeon)."]}